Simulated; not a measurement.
{"material": "amorphous H₅₀Si₅₀ at 1.691 g/cm³", "family": "covalent amorphous films", "design": {"base": "Si", "second": "H", "second_percent": 50, "third": null, "third_percent": 0, "fourth": null, "fourth_percent": 0, "packing": 84}, "nominal_atomic_percent": {"H": 50.0, "Si": 50.0}, "method": "One cell of this glass, which learned potentials quenched from the melt and DFT then relaxed. One cell's values scatter about the glass's. Springs hindered gas molecules from forming while it was hot, and where there is Si they also hinder any O from bonding to C or H. The density is an input. So fast a quench leaves far more dangling bonds than a real film has, and the composition may really crystallise or unmix. VASP then calculated the cells in r²SCAN+rVV10 at one k-point, without spin. A cell counts as relaxed if no force is over 0.15 eV/Å. A learned potential proposes how the ions follow a strain or a field, and directions in which it slides are pinned. That can leave one cell's modulus a fifth too high. The moduli are Voigt's averages, an upper bound. Neighbours are counted within 0.4 Å of the sum of their covalent radii but not across four-membered rings, and their means are over the atoms other than hydrogen. The mean bond length averages each kind of bond's median, and leaves out bonds to hydrogen. The formation energy is from the elements' crystals and molecules, whose runs had their own cutoff and k-meshes, with no correction. The electrons' responses are plain r²SCAN's. The spectrum is of independent electrons on a finer mesh, with the empty bands raised by HSE06's shift. The index is at 633 nm, from ε∞ in a finite field, with that spectrum's dispersion. A defect's absorption can pull a cell's index below √ε∞.", "check_against_measurements": {"summary": "Against measurements on deposited films, at their measured densities, this method's mean error, and its root-mean-square error in a change, were: Young's modulus 15% high and 31% (9 cases, and 4 with no value); index 31% high and 76% (10 cases, and 7 with no value); dielectric constant κ 4% low and 23% (13 cases, and 1 with no value). Over amorphous materials of all sorts, they were 1% high and 2% for 50 bond lengths, and 1% high and 13% for 53 coordination numbers. The index did no better than predicting no change. No formation energy or thermal conductivity was compared.", "properties": {"Young's modulus": {"bar": "missed, with an error in a change of 31%, against a bar of 22% and 143% for predicting no change", "least_change_taken_as_resolved": "37%"}, "dielectric constant κ": {"bar": "missed, with an error in a change of 23%, against a bar of 15% and 40% for predicting no change", "least_change_taken_as_resolved": "27%"}, "mean bond length": {"bar": "missed, with an error in a change of 2.7% among films, against a bar of 2% and 22% for predicting no change", "least_change_taken_as_resolved": "4%"}, "mean coordination number": {"bar": "missed, with an error in a change of 13% (15% among films), against a bar of 10% and 69% for predicting no change", "least_change_taken_as_resolved": "17%"}}, "failed": {"refractive index": "an error in a change of 76%, against a bar of 3.5% and 18% for predicting no change"}}, "atoms_in_the_cell": {"H": 76, "Si": 76}, "density_g_per_cm3": 1.691, "youngs_modulus_gpa": 35.968, "mean_coordination": 3.987, "mean_bond_length_angstrom": 2.341, "formation_energy_ev_per_atom": 0.157, "pressure_gpa": 1.309, "bulk_modulus_gpa": 32.416, "shear_modulus_gpa": 13.675, "failures": [], "structure_from_the_learned_potential": {"cubic_cell_side_angstrom": 12.949, "positions_angstrom": {"H": [[2.935, 10.477, 5.56], [11.384, 9.995, 1.232], [7.638, 1.771, 2.731], [6.703, 8.377, 7.773], [11.223, 5.191, 12.02], [4.833, 6.059, 7.761], [8.444, 3.433, 1.746], [11.543, 7.778, 12.628], [4.731, 10.716, 12.562], [8.819, 0.133, 4.024], [6.08, 8.622, 9.942], [5.718, 12.657, 1.05], [7.624, 2.021, 5.992], [6.21, 4.955, 8.355], [12.526, 12.496, 6.908], [7.642, 4.421, 6.381], [3.652, 7.449, 0.022], [11.889, 12.182, 0.607], [10.33, 6.69, 4.103], [1.549, 7.997, 11.964], [2.956, 6.218, 11.316], [6.097, 8.659, 0.154], [6.127, 2.037, 0.992], [9.932, 11.765, 1.876], [8.363, 5.622, 3.333], [2.489, 11.545, 12.165], [9.745, 6.797, 11.253], [8.793, 10.937, 3.568], [5.76, 3.458, 5.648], [9.946, 2.021, 5.258], [4.674, 2.806, 3.877], [11.32, 12.335, 4.64], [4.361, 4.528, 1.531], [5.417, 4.974, 0.035], [0.244, 9.982, 12.555], [6.615, 1.149, 10.671], [10.674, 9.671, 8.853], [7.361, 10.21, 11.935], [7.588, 11.667, 5.587], [6.08, 12.704, 9.21], [1.803, 9.088, 9.58], [3.733, 3.604, 12.082], [10.859, 10.795, 6.867], [0.904, 12.549, 1.637], [11.768, 1.092, 3.591], [0.642, 3.414, 5.275], [9.182, 1.653, 7.68], [11.045, 9.997, 11.544], [0.49, 5.701, 12.72], [9.204, 11.558, 12.577], [8.575, 12.023, 7.719], [12.746, 9.081, 8.342], [4.781, 6.173, 5.521], [5.631, 11.993, 11.258], [2.678, 0.806, 11.773], [3.893, 3.379, 7.862], [9.814, 0.607, 0.623], [9.603, 12.217, 10.102], [2.431, 11.855, 3.0], [7.056, 2.856, 11.791], [8.617, 10.323, 9.945], [1.059, 10.62, 7.006], [3.961, 8.561, 10.981], [2.213, 4.693, 0.501], [11.481, 8.711, 5.67], [10.274, 0.112, 6.33], [1.763, 12.451, 7.992], [10.588, 4.786, 2.76], [0.655, 11.733, 4.133], [1.787, 0.219, 5.796], [6.005, 5.784, 3.273], [5.704, 3.07, 9.65], [5.74, 6.248, 11.042], [12.191, 4.645, 1.191], [3.095, 11.215, 9.693], [7.606, 6.995, 10.202]], "Si": [[2.623, 5.568, 10.018], [5.087, 1.118, 0.46], [8.888, 8.671, 1.332], [4.052, 7.452, 5.247], [10.961, 7.545, 1.029], [11.355, 11.393, 1.734], [12.49, 10.21, 11.27], [9.288, 9.27, 9.149], [7.97, 8.338, 5.067], [1.719, 4.402, 5.676], [9.058, 7.184, 9.99], [7.512, 11.263, 7.011], [10.819, 5.216, 1.157], [2.217, 5.064, 3.504], [5.81, 8.708, 4.355], [0.374, 6.325, 9.729], [11.099, 12.215, 7.211], [0.456, 6.288, 6.185], [12.184, 11.397, 3.903], [11.816, 3.134, 7.628], [2.571, 3.023, 7.277], [0.786, 2.441, 8.666], [2.874, 3.391, 10.871], [4.628, 8.607, 9.659], [3.312, 10.611, 0.03], [2.868, 1.241, 5.822], [10.751, 12.878, 9.426], [9.208, 9.507, 3.549], [8.936, 6.335, 4.509], [6.444, 5.748, 12.252], [10.088, 2.067, 8.793], [2.332, 7.663, 6.796], [9.317, 3.603, 0.547], [6.323, 2.444, 6.575], [12.137, 2.041, 2.506], [2.972, 4.029, 1.585], [6.86, 11.672, 1.8], [1.448, 0.288, 9.201], [5.26, 10.73, 3.294], [5.576, 11.974, 8.022], [2.533, 8.42, 0.039], [12.681, 1.274, 12.206], [3.109, 1.728, 1.556], [1.833, 8.65, 2.253], [9.737, 5.65, 8.406], [4.97, 0.549, 6.453], [11.705, 4.045, 3.697], [0.563, 3.082, 10.984], [9.033, 4.932, 6.298], [8.193, 10.605, 0.145], [12.559, 7.938, 2.742], [3.268, 7.063, 3.128], [10.746, 1.765, 0.569], [0.945, 1.027, 1.247], [5.556, 7.079, 2.677], [12.7, 12.476, 10.624], [3.902, 1.532, 3.731], [7.954, 4.041, 11.715], [12.049, 5.465, 7.983], [7.946, 9.026, 7.265], [11.44, 9.262, 4.283], [5.39, 0.5, 11.175], [0.087, 5.952, 3.864], [3.086, 10.689, 2.362], [5.516, 12.856, 4.303], [3.766, 6.811, 8.451], [6.648, 3.564, 8.609], [12.671, 5.173, 11.57], [6.842, 7.537, 0.793], [2.39, 9.989, 6.86], [8.782, 3.812, 9.559], [10.609, 3.3, 5.622], [3.87, 10.533, 8.615], [0.369, 8.7, 9.659], [7.565, 0.4, 3.287], [3.272, 1.124, 10.433]]}}, "structure_relaxed_by_dft": {"cubic_cell_side_angstrom": 12.949, "positions_angstrom": {"H": [[2.962, 10.422, 5.5], [11.508, 9.99, 1.329], [7.819, 1.744, 2.708], [6.722, 8.284, 7.739], [11.135, 5.241, 12.035], [4.637, 5.791, 7.726], [8.53, 3.513, 1.794], [11.617, 7.748, 12.664], [4.782, 10.502, 12.359], [8.846, 0.048, 3.992], [6.068, 8.451, 9.875], [6.34, 2.025, 1.13], [7.608, 2.005, 6.136], [6.338, 5.067, 8.29], [12.516, 12.414, 7.027], [7.579, 4.388, 6.277], [3.618, 7.3, 0.016], [11.991, 12.19, 0.715], [10.37, 6.714, 4.171], [1.461, 7.885, 12.031], [2.824, 6.179, 11.333], [6.24, 8.57, 12.93], [5.056, 3.236, 12.51], [10.023, 11.752, 2.005], [8.423, 5.694, 3.245], [2.541, 11.397, 12.084], [9.634, 6.677, 11.238], [8.972, 10.992, 3.678], [5.696, 3.415, 5.775], [9.871, 2.027, 5.092], [4.689, 2.898, 3.933], [11.542, 12.379, 4.741], [3.482, 5.043, 0.814], [6.117, 4.699, 0.909], [0.267, 9.978, 12.585], [6.452, 1.174, 10.423], [10.77, 9.256, 8.789], [7.612, 10.143, 11.886], [7.547, 11.591, 5.542], [6.077, 12.461, 9.254], [1.856, 9.019, 9.695], [3.015, 3.607, 12.259], [10.803, 10.729, 6.946], [1.02, 12.63, 1.6], [12.034, 1.113, 3.691], [0.661, 3.368, 5.228], [9.109, 1.606, 7.668], [11.025, 9.925, 11.583], [0.481, 5.643, 12.621], [9.354, 11.559, 12.662], [8.548, 12.025, 7.676], [12.852, 9.162, 8.345], [4.916, 6.235, 5.582], [5.567, 12.095, 11.417], [2.552, 0.754, 11.862], [3.828, 3.29, 7.943], [9.834, 0.569, 0.853], [9.492, 12.301, 10.159], [2.523, 11.883, 2.773], [7.287, 2.694, 11.807], [8.88, 10.337, 9.881], [1.062, 10.615, 6.951], [3.939, 8.429, 10.933], [1.235, 4.141, 0.822], [11.604, 8.66, 5.714], [10.291, 0.061, 6.335], [1.735, 12.356, 8.06], [10.621, 4.726, 2.758], [0.834, 11.64, 4.151], [1.81, 0.169, 5.741], [6.093, 5.897, 3.293], [5.627, 3.34, 9.758], [5.404, 5.767, 11.813], [12.294, 4.635, 1.174], [3.132, 11.126, 9.643], [7.471, 6.847, 10.197]], "Si": [[2.483, 5.529, 10.038], [5.181, 1.9, 0.214], [8.98, 8.742, 1.388], [4.148, 7.493, 5.311], [11.025, 7.56, 1.075], [11.444, 11.39, 1.833], [12.468, 10.187, 11.317], [9.332, 9.149, 9.119], [7.992, 8.379, 5.045], [1.727, 4.359, 5.675], [8.922, 7.095, 9.993], [7.515, 11.206, 6.977], [10.927, 5.212, 1.144], [2.272, 5.099, 3.534], [5.829, 8.841, 4.366], [0.266, 6.352, 9.697], [11.067, 12.157, 7.264], [0.465, 6.257, 6.174], [12.333, 11.387, 3.985], [11.747, 3.117, 7.516], [2.547, 2.943, 7.27], [0.683, 2.342, 8.569], [2.566, 3.34, 10.871], [4.61, 8.453, 9.607], [3.393, 10.466, 12.883], [2.903, 1.181, 5.788], [10.675, 12.874, 9.462], [9.308, 9.556, 3.605], [8.941, 6.368, 4.47], [6.58, 5.519, 12.704], [10.052, 2.056, 8.743], [2.325, 7.629, 6.779], [9.427, 3.57, 0.602], [6.283, 2.398, 6.694], [12.298, 2.033, 2.549], [2.562, 4.084, 1.489], [6.734, 11.848, 1.518], [1.401, 0.237, 9.235], [5.402, 10.814, 3.159], [5.567, 11.849, 8.007], [2.519, 8.302, 0.041], [12.645, 1.262, 12.236], [3.245, 1.876, 1.541], [1.902, 8.654, 2.27], [9.676, 5.637, 8.338], [5.003, 0.458, 6.433], [11.789, 4.067, 3.665], [0.272, 3.04, 10.833], [8.966, 4.906, 6.227], [8.255, 10.661, 0.182], [12.631, 7.971, 2.758], [3.341, 7.095, 3.205], [10.788, 1.701, 0.717], [1.094, 1.108, 1.196], [5.625, 7.188, 2.699], [12.634, 12.451, 10.664], [3.987, 1.591, 3.721], [8.066, 3.967, 11.758], [11.994, 5.463, 7.92], [7.964, 8.966, 7.26], [11.523, 9.262, 4.346], [5.36, 0.597, 11.25], [0.144, 5.99, 3.874], [3.212, 10.667, 2.268], [5.606, 12.91, 4.223], [3.677, 6.667, 8.43], [6.603, 3.652, 8.672], [12.565, 5.172, 11.516], [6.967, 7.578, 0.829], [2.382, 9.951, 6.795], [8.784, 3.812, 9.559], [10.545, 3.289, 5.512], [3.866, 10.398, 8.564], [0.394, 8.726, 9.682], [7.647, 0.326, 3.139], [3.177, 1.094, 10.532]]}}, "run_times": ["melt and quenches on learned NEPs in LAMMPS, and an anneal on PET-MAD-S 1.6, 6 runs (152 atoms): 5,994 to 6,077 s each on 4 vCPUs (AMD EPYC).", "r²SCAN+rVV10 relaxation in VASP, 6 runs (152 atoms): 494 to 1,990 s each on 16 vCPUs (AMD EPYC).", "r²SCAN response to a field in VASP, 4 runs (152 atoms): 838 to 1,658 s each on 16 vCPUs (AMD EPYC).", "r²SCAN+rVV10 force constants in VASP, 4 runs (152 atoms): 364 to 670 s each on 16 vCPUs (AMD EPYC, Intel Xeon).", "r²SCAN+rVV10 elastic constants in VASP, 6 runs (152 atoms): 925 to 1,185 s each on 16 vCPUs (AMD EPYC).", "HSE06 levels in VASP, 4 runs (152 atoms): 97 to 198 s each on 16 vCPUs (AMD EPYC).", "r²SCAN optical spectrum in VASP, 4 runs (152 atoms): 312 to 417 s each on 16 vCPUs (AMD EPYC)."]}